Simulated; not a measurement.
{"formula": "Ac2U2O7", "space_group": "Fd-3m", "property": "magnetic ordering temperature, exchange couplings and magnons", "method": {"name": "r²SCAN linear response, with a classical Monte Carlo", "program": "The DFT code and UppASD 6.0.2", "known_error": "Our tests had too few crystals with such spins to give its error."}, "notes": ["These values belong to the calculated collinear order, which may well not be the real one, and another order would have others.", "The spins are turned slightly, with all the electrons free to relax, and the energy is mapped on E = −Σ J e·e over pairs of unit vectors, so a positive J favours parallel spins.", "The response is on a k-mesh of 75 points, with 232 empty bands and a smearing of 0.05 eV.", "The response leaves out the U with which the crystal was relaxed.", "The Curie–Weiss temperature is much rougher than an ordering temperature, and can have the wrong sign where couplings compete.", "With the same couplings, quantum spins S would have mean-field and Curie–Weiss temperatures (S + 1)/S times as large as these classical ones.", "The remaining notes are on the crystal's structure and ground state.", "The ground state's moments on uranium are the spins alone, without the orbital moments that spin–orbit coupling brings. The real moments on uranium, and their order, may be quite different, or they may vanish.", "In our tests on UO₂, CeO₂ and CeF₃, the gap in r²SCAN+U was about 1 to 3 eV too narrow (against the measured gaps in Chen and Kaltsoyannis, J. Phys. Chem. C 126, 11426, 2022; Lukens et al., Chemical Science, 2023; and Itoh et al., Journal of Luminescence, 2009).", "With spin–orbit coupling a gap in r²SCAN+U is usually too narrow, so it needn't be nearer the real one than the gap without.", "r²SCAN+U can choose the wrong magnetic order, or give one to a crystal that really has none."], "caution": "Some of these results are doubtful; see the notes after them.", "values": {"neel_temperature_K": null}, "structure": {"origin_choice": 2, "cell": {"a": 11.428}, "sites": [["Ac", "16c", 0, 0, 0], ["U", "16d", 0.5, 0.5, 0.5], ["O", "8a", 0.125, 0.125, 0.125], ["O", "48f", 0.4102, 0.125, 0.125]], "relaxed_in": "r²SCAN+U (U = 1 eV on uranium)", "starting_structure": "a calculated one from the Alexandria database"}, "ground_state": {"method": "r²SCAN+U", "program": "dft", "energy_above_hull_meV_per_atom": 0, "magnetic_order": "antiferromagnetic"}, "notes_on_the_results": {"notes": ["Because of the f moments of U, none of the figures below is given as a value.", "In this calculation it is an insulator, with a gap of 0.48 eV. That is judged on a k-mesh, between whose points so narrow a gap may close. Its spins are U 1.97 μB, with what they induce around them. Spin–orbit coupling is left out, and the functional describes the f moments of U badly, so what follows may be far from the truth.", "The chief couplings in meV, each with the first atom's number of such neighbours and how their spins lie: U–U +3.37 (2 at 4.04 Å, parallel), +2.04 (4 at 4.04 Å, opposed), +0.07 (4 at 7.00 Å, parallel), +0.01 (8 at 7.00 Å, opposed), −0.03 to +0.01 (12 at 8.08 Å, parallel).", "All of one atom's couplings add up to: U −1.27 meV. In such a sum each counts as positive where it favours this order. The model fades them out between 7 and 14 Å, and each sum is of the faded ones, though the chief couplings are given whole. Pairs that the crystal's symmetry relates have different couplings in this order, which no Heisenberg model on a rigid lattice would give. The couplings are therefore averaged, and then add up to: U −5.11 meV. In the model, parallel spins lie 10 meV per spin below this order, with the structure held.", "Cooled in UppASD, the model ends in another collinear order, 10 meV per spin below this order. In that state the U–U pairs at 4.04 Å that are opposed in this order have a mean cosine of +1.00, and the U–U pairs at 7.00 Å that are opposed in this order have a mean cosine of +1.00. That is for the averaged couplings. With those that were calculated, a small turn lowers this order's energy markedly, so a canted state or another order may lie lower.", "In a classical Monte Carlo (UppASD) the cooled state orders at 40 K, against 59 K in mean field. That state isn't the collinear order that was calculated. Couplings from small turns may not hold so far from the calculated order, so they suggest only that turning some spins would lower it. The Curie–Weiss temperature is +59 K for these classical spins.", "In our tests this response put near neighbours' couplings up to about 4 meV too far in favour of the order that it started from. With couplings as weak as these, that can decide whether the order is stable, and raise its temperature and its magnons' energies and speeds.", "The remaining notes are on the crystal's structure and ground state.", "The lowest calculated mixture of competing phases rests on the fitted energy of U, with which that metal's compounds can be off by 1 eV for each of its atoms. Alloys and other metal-rich compounds of U are left out in r²SCAN+U, and one of them might lower the mixture.", "An order of the f orbitals strains the crystal by up to 0.2% and shifts atoms by up to 0.02 Å, which is averaged out in the structure that is given."]}, "run_times": {"this_property": ["r²SCAN single point (22 atoms, 75 k-points, spin-polarised, light settings): 68 s on 16 vCPUs (Intel Xeon).", "r²SCAN single point with exchange couplings (22 atoms, 75 k-points, spin-polarised): 11 min on 16 vCPUs (Intel Xeon).", "UppASD, classical Heisenberg Monte Carlo temperature scan with the model's ground state (4 spins and 236 couplings per cell, supercells of some thousands of spins): 21 s on 16 vCPUs (Intel Xeon).", "Together these used 3.4 vCPU-hours."]}}